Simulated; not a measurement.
{"formula": "SrPdAl", "space_group": "Pbcm", "property": "Bader charges", "method": {"name": "r²SCAN, with Bader's analysis of the density", "program": "our DFT code", "known_error": "In our tests on over 100 crystals, our DFT code's and VASP's mean charges of an element differed by 0.01 e in the median, and by about 0.3 e at most, in perchlorates, where our DFT code's match a calculation with all the electrons."}, "notes": ["A Bader charge is not an oxidation state: in a salt it's usually smaller, and in an alloy it also counts how the atoms share the space.", "Our own script averages the atoms' charges, and gives any maximum of the density on a bond between two like atoms of a non-metal or metalloid to those atoms.", "Electrons between the atoms, as in an electride, count as an atom's unless the density has a maximum there."], "caution": "The crystal's structure or ground state is in some doubt; see the notes after the results.", "structure": {"cell": {"a": 6.09, "b": 7.95, "c": 5.726}, "sites": [["Sr", "4d", 0.1379, 0.0944, 0.25], ["Pd", "4d", 0.3792, 0.4791, 0.25], ["Al", "4c", 0.5913, 0.25, 0]], "relaxed_in": "r²SCAN", "starting_structure": "a calculated one, made by putting other elements into a structure from the Materials Project or the Crystallography Open Database and relaxing it with the learned potential PET-OMat"}, "values": {"mean_charges_e": {"Sr": 1.27, "Pd": -2.17, "Al": 0.91}, "mean_basin_volumes_Å3": {"Sr": 20.9, "Pd": 32.2, "Al": 16.2}}, "ground_state": {"method": "r²SCAN", "program": "our DFT code", "energy_above_hull_meV_per_atom": 13, "magnetic_order": "none"}, "notes_on_the_results": {"notes": ["The remaining notes are on the crystal's structure and ground state.", "Learned potentials relaxed some other structures of this formula and put them higher, and DFT didn't calculate them, so one may still be lower."]}, "run_times": {"this_property": ["Our DFT code, r²SCAN single point with Bader charges (12 atoms, 336 k-points): 13 s on 16 vCPUs (AMD EPYC)."]}}